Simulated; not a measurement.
{"formula": "C11H12N4O3S", "space_group": "P-1", "property": "relaxed structure and formation energy", "method": {"name": "r²SCAN+rVV10", "program": "dft", "known_error": "On molecular and organic crystals with hydrogen in our tests, none with a Hubbard U, it put 14 formation energies 0.1 eV per atom below their measured enthalpies, and made volumes 5% too small, on average. Its competing phases and elements may have used any of our builds. Put on one zero, their energies agreed within 0.13 meV per atom in nine of ten, but about one magnetic run in fifty ended in another state."}, "notes": ["The hull is built from a list of measured and predicted phases of these elements, in the same method. Most of those were relaxed by a learned potential and then loosely by DFT, which in a few left the potential's cell as it was.", "The formation energy leaves out zero-point energy, which matters with so much hydrogen, and in our tests those of compounds rich in N–H bonds lay 0.06 to 0.19 eV per atom below their measured enthalpies.", "The cohesive energy is relative to free atoms, and not to free molecules.", "An organic compound can lie far above the hull and still keep, since its bonds change only over high barriers.", "The groups are judged by their atoms' distances, and leave out bonds to metals.", "A label such as C1 counts that element's sites, in the structure's order.", "The formation energy is relative to graphite, H₂ molecules, O₂ molecules, N₂ molecules and orthorhombic S₈.", "Our list of phases has no other structure of this formula, so none was compared.", "In a crystal of molecules, the gap in r²SCAN+rVV10 was typically 35 to 45% narrower than by G₀W₀ in our tests."], "values": {"formation_energy_eV_per_atom": -0.239, "energy_above_hull_meV_per_atom": 202, "cohesive_energy_eV_per_atom": 4.87, "band_gap_eV": 2.73, "gap_is_direct": false, "least_direct_gap_eV": 2.75, "density_g_per_cm3": 1.59, "volume_Å3_per_atom": 9.43, "magnetic_order": "none", "covalent_groups_of_non_metals_per_formula_unit": {"C11H10N4O2S": 1, "H2O": 1}, "dimensions_of_bonding": 0, "is_polar": false, "nearest_neighbours_Å": {"H–O": 0.98, "H–N": 1.02, "C–H": 1.08, "C–O": 1.24, "C–N": 1.31, "C–C": 1.39, "C–S": 1.77}, "neighbours": {"C1": "1 N at 1.39 Å and 2 C at 1.39 and 1.40 Å", "C2, C3, C8 and C9": "1 H at 1.08 to 1.09 Å and 2 C at 1.39 Å (C–C–C 119 to 121°)", "C4": "2 N at 1.32 and 1.33 Å (119° apart) and 1 C at 1.48 Å", "C5": "3 C (1 at 1.39, 1 at 1.40 and 1 at 1.49 Å)", "C6": "2 N at 1.31 and 1.32 Å (124° apart) and 1 S at 1.77 Å", "C7": "1 N at 1.46 Å, 2 C at 1.49 and 1.58 Å and 1 S at 1.83 Å", "C10": "3 H at 1.09 Å and 1 C at 1.48 Å", "C11": "2 O at 1.24 and 1.25 Å (128° apart) and 1 C at 1.58 Å", "H1, H3, H4, H7, H8, H9 and H10": "1 C at 1.08 to 1.09 Å", "H2": "1 N at 1.02 Å, facing 1 N at 2.01 Å (N–H···N 177°)", "H5": "1 N at 1.05 Å, facing 1 O at 1.64 Å (N–H···O 173°)", "H6": "1 N at 1.02 Å, facing 1 O at 1.75 Å (N–H···O 177°)", "H11": "1 O at 0.99 Å, facing 1 O at 1.71 Å (O–H···O 177°)", "H12": "1 O at 0.98 Å, facing 1 O at 1.81 Å (O–H···O 177°)", "O1 and O3": "1 C at 1.24 to 1.25 Å", "O2": "2 H at 0.98 and 0.99 Å (105° apart)", "N1": "2 C at 1.32 and 1.46 Å and 1 N at 1.38 Å", "N2": "1 C at 1.31 Å and 1 N at 1.38 Å (C–N–N 109°)", "N3": "1 H at 1.05 Å and 2 C at 1.33 and 1.39 Å (C–N–C 122°)", "N4": "2 H at 1.02 Å (120° apart) and 1 C at 1.32 Å", "S": "2 C at 1.77 and 1.83 Å (87° apart)"}, "lowest_mixture_of_other_formulas": [{"formula": "NH4CH2O2N", "space_group": "Ibam", "share_of_atoms": 0.532, "formation_energy_eV_per_atom": -0.731, "structure_is_from": "the Materials Project"}, {"formula": "C", "share_of_atoms": 0.301}, {"formula": "(NH4)2S5", "space_group": "P2_1/c", "share_of_atoms": 0.081, "formation_energy_eV_per_atom": -0.3, "structure_is_from": "the Materials Project"}, {"formula": "(NH4)2S", "space_group": "Fm-3m", "share_of_atoms": 0.059, "formation_energy_eV_per_atom": -0.377, "structure_is_from": "OQMD"}, {"formula": "C3H6N6", "space_group": "P2_1/c", "share_of_atoms": 0.027, "formation_energy_eV_per_atom": -0.23}], "energy_above_that_mixture_meV_per_atom": 202}, "structure": {"cell": {"a": 7.842, "b": 8.241, "c": 10.05, "alpha": 97.19, "beta": 91.1, "gamma": 114.49}, "sites": [["C", "2i", 0.0171, 0.4302, 0.3136], ["C", "2i", 0.0488, 0.3028, 0.3769], ["C", "2i", 0.0737, 0.8775, 0.6548], ["C", "2i", 0.1319, 0.7339, 0.2698], ["C", "2i", 0.1378, 0.6233, 0.7795], ["C", "2i", 0.1609, 0.2802, 0.9938], ["C", "2i", 0.1837, 0.4787, 0.823], ["C", "2i", 0.2232, 0.9328, 0.7522], ["C", "2i", 0.2552, 0.8055, 0.8137], ["C", "2i", 0.2846, 0.918, 0.2866], ["C", "2i", 0.3294, 0.449, 0.7283], ["H", "2i", 0.0532, 0.9786, 0.6057], ["H", "2i", 0.1287, 0.0709, 0.0942], ["H", "2i", 0.1685, 0.3459, 0.4496], ["H", "2i", 0.2283, 1.0174, 0.3146], ["H", "2i", 0.2601, 0.6508, 0.4086], ["H", "2i", 0.3216, 0.2785, 0.1541], ["H", "2i", 0.3141, 0.0749, 0.7776], ["H", "2i", 0.347, 0.9448, 0.191], ["H", "2i", 0.3745, 0.8455, 0.8866], ["H", "2i", 0.3918, 0.9343, 0.3637], ["H", "2i", 0.4435, 0.288, 0.5555], ["H", "2i", 0.4725, 0.6796, 0.5833], ["O", "2i", 0.2724, 0.3018, 0.6536], ["O", "2i", 0.4605, 0.7266, 0.5009], ["O", "2i", 0.4857, 0.5816, 0.7328], ["N", "2i", 0.014, 0.3112, 0.8172], ["N", "2i", 0.0265, 0.1922, 0.898], ["N", "2i", 0.1415, 0.6118, 0.341], ["N", "2i", 0.2105, 0.2023, 0.0854], ["S", "2i", 0.2783, 0.5167, 0.9982]], "relaxed_in": "r²SCAN+rVV10", "before_relaxation": {"source": "a measured one from the Crystallography Open Database", "space_group": "P-1", "cell": {"a": 8.084, "b": 8.389, "c": 10.216, "alpha": 96.04, "beta": 92.73, "gamma": 115.9}, "sites": [["C", "2i", 0.0126, 0.4246, 0.3114], ["C", "2i", 0.0446, 0.2976, 0.3717], ["C", "2i", 0.0764, 0.8818, 0.6627], ["C", "2i", 0.1288, 0.7283, 0.2701], ["C", "2i", 0.1416, 0.6283, 0.7804], ["C", "2i", 0.1591, 0.2862, 0.9926], ["C", "2i", 0.1862, 0.4848, 0.8228], ["C", "2i", 0.2243, 0.9357, 0.7584], ["C", "2i", 0.2574, 0.8099, 0.8167], ["C", "2i", 0.2819, 0.9125, 0.2884], ["C", "2i", 0.3257, 0.4584, 0.7314], ["H", "2i", 0.049, 0.963, 0.62], ["H", "2i", 0.138, 0.096, 0.092], ["H", "2i", 0.152, 0.337, 0.434], ["H", "2i", 0.232, 0.994, 0.316], ["H", "2i", 0.24, 0.64, 0.393], ["H", "2i", 0.304, 0.278, 0.137], ["H", "2i", 0.307, 0.061, 0.789], ["H", "2i", 0.329, 0.944, 0.202], ["H", "2i", 0.359, 0.844, 0.882], ["H", "2i", 0.376, 0.919, 0.351], ["H", "2i", 0.459, 0.3, 0.556], ["H", "2i", 0.478, 0.683, 0.561], ["O", "2i", 0.2683, 0.3142, 0.6585], ["O", "2i", 0.4663, 0.7155, 0.491], ["O", "2i", 0.4789, 0.5936, 0.7377], ["N", "2i", 0.0165, 0.3165, 0.8158], ["N", "2i", 0.0265, 0.1962, 0.897], ["N", "2i", 0.1367, 0.607, 0.34], ["N", "2i", 0.2051, 0.21, 0.086], ["S", "2i", 0.28, 0.5205, 0.9958]]}}, "measured": ["Measured at 296 K: a = 8.084 Å, b = 8.389 Å, c = 10.216 Å, α = 96.04°, β = 92.73° and γ = 115.90° (Zhang et al., Acta Crystallographica C, 1997; COD 2005980). The relaxed volume is 5.2% smaller. In the measured cell, the relaxed fractional coordinates put every atom but H within 0.16 Å of its measured place, and every H within 0.24 Å. A measured place of H is often rough, above all where it was found with X-rays, which hardly see H and put it too near the atom that it is bonded to."], "notes_on_the_results": {"notes": ["DFT reaches this structure both by itself and after a learned potential has taken the relaxation's first steps. No distortion of lower symmetry was looked for, except any that an order of spins or orbitals brings, so the crystal may be unstable against one.", "Its volume ends 5% smaller than in the measured structure from which it began. The calculation leaves out thermal and zero-point expansion.", "The strongest bonds, judged by their lengths, form separate C₁₁H₁₀O₂N₄S and H₂O groups, and the shortest contact between those is H–O at 1.64 Å. Between atoms other than H it is O–N at 2.69 Å.", "No moments survive from a start with parallel spins.", "The band gap is indirect, from the zone-boundary point k = (0, 0, 0.5) to the zone-boundary point k = (0.5, 0, −0.5). The least direct gap lies at the zone-boundary point k = (0, 0, 0.5). Here k is in the reciprocal axes of the conventional cell."]}, "run_times": {"relaxation_and_ground_state": ["The learned potential PET-MAD, first guess at the structure, which DFT may not use (62 atoms): 50 s on 4 vCPUs (AMD EPYC).", "r²SCAN+rVV10 single point, 2 runs (62 atoms, 18 k-points, spin-polarised): 26 to 28 s each on 16 vCPUs (Intel Xeon).", "r²SCAN+rVV10 relaxation, 5 runs (62 atoms): from 14 s (18 k-points, 2 steps) to 90 s (18 k-points, 15 steps) on 16 vCPUs (Intel Xeon), summing to 3.4 min.", "r²SCAN+rVV10 single point with band energies, 2 runs (62 atoms, 18 k-points): 16 s (bands at 29 k-points) and 37 s (bands at 89 k-points) on 16 vCPUs (Intel Xeon).", "Together these used 86 vCPU-minutes."]}}